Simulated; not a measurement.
{"reaction": "[GeF(OH)₅]²⁻ + 2 H⁺ + 2 e⁻ ⇌ [GeOF(OH)]²⁻ + 3 H₂O", "what": "Reduction of Ge(IV) with 1 × fluoride, at a net charge of −2, to Ge(II), with a proton for each electron", "ligand": {"name": "fluoride", "as_a_neutral_molecule": "HF", "SMILES_without_its_movable_protons,_and_with_its_donors_numbered": "[F-:1]"}, "about": "An equilibrium in water at 25 °C and infinite dilution, of the sort that decides what wet etches, cleans and polishes dissolve and keep in solution. A complex here has one central atom, and is given in its lowest form found, with whatever number of bound waters that has. Ions and ligands are crossed to fill series, so many of these species would really precipitate, polymerise or react further, or form too slowly to be seen, and none of that is considered.", "series": ["Reduction of M(IV) with 1 × fluoride, at a net charge of −2, to M(II), with a proton for each electron", "Reduction of Ge(IV) with 1 × L, at a net charge of −2, to Ge(II), with a proton for each electron", "Reduction of Ge(IV) with n × fluoride, at a net charge of −2, to Ge(II), with a proton for each electron", "Reduction of Ge(IV) with 1 × fluoride, at a net charge of q, to Ge(II), with a proton for each electron"], "method": {"solvent": "There are two models of the water, both inside a continuum. The fuller one gives each solute 12 explicit outer waters, beyond any that are bound to its centre. The other has no outer waters. The continuum has no hydrogen bonds, and hydrates small or highly charged ions too weakly, so without outer waters a reaction that neutralises charge is often too favourable by many powers of ten.", "structures": "The learned potential OrbMol-v2, with a cheap continuum and corrections from DFT, searched the number of bound waters, the donors, the protons' places, the shape and the conformation. The lowest forms were then relaxed in B3LYP-D4 by PySCF, in C-PCM water with SMD's radii, with def2-SVP on H to F, def2-TZVP on heavier atoms (less the main groups' f functions), and diffuse functions on N, chalcogens and halogens. They were ranked by their free energy in ωB97M-V, the main method, less 8 kJ/mol for each bound water, which is our estimate of its gain from outer waters. The lowest was given outer waters, as were any close second and any likely form with one or two more bound waters, which may last only among outer ones. The lowest of those was then taken, by that method and the potential's vibrations, or by DFT's own where those were in doubt. It's used in every method. The model with no outer waters uses the form from which that cluster was begun, which needn't be its own lowest. Except under its clusters, a species is described below as it is with no outer waters.", "outer_waters": "The learned potential searched about 250 arrangements of the outer waters on that form, and B3LYP-D4 relaxed the whole of the likeliest cluster in which the solute keeps its protons and ligands. Its vibrations are from one-sided differences of DFT's forces, less the potential's estimate of their anharmonic error. A solute X has the chemical potential of X(H₂O)₁₂, less that of (H₂O)₁₂ at a twelfth of the liquid's concentration. One minimum so stands for the liquid's many arrangements. Bound waters may come off as it relaxes, which leaves more than 12 outer ones, and those further ones are subtracted at water's own chemical potential. The solute's conformation isn't searched again among the waters, so it may keep an inner hydrogen bond that they would really open. A free ligand, or an ion with only water's ligands, usually has the mean of two or three independent searches. Any CCSD(T) value with outer waters is ωB97M-V's, plus what CCSD(T) changes in the reaction without them, in which each proton is for this counted as H₃O⁺ less H₂O. There is none if a species has another form among the waters.", "free_energies": "All methods share the terms for nuclear motion: a rigid rotor with B3LYP-D4's unscaled harmonic vibrations, from differences of its forces, with Grimme's free-rotor entropy for modes under about 100 cm⁻¹. Small imaginary wavenumbers, which waters' nearly free turns often give, count as real. The terms include the spin's multiplicity and the symmetry number, which for a complex and its clusters is that of its donors on the nearest ideal polyhedron, halved if it's chiral and its ligand isn't. A linear complex has the whole molecule's, if that is larger. Other forms, conformers and orbital degeneracy aren't counted. Solutes are at 1 mol/L, and water is the pure liquid.", "energies": "Final energies are single points by PySCF, in the def2-TZVPD basis with density fitting, in SMD's continuum of water at 25 °C, with SMD18's radii for Br and I and at least 2 Å for each metal. Elements past Kr have def2's scalar-relativistic core potentials, and there is no other relativity, no spin–orbit coupling and no counterpoise correction. The second continuum is C-PCM, with 1.2 times the van der Waals radii (1.32 Å for H, and at least 2.4 Å for metals) and no surface tensions. The values in a vacuum are on the same structures. There most ions with two or more negative charges don't bind their last electrons, which only the basis holds in. CCSD(T) is a composite estimate of its basis limit in a vacuum, with ωB97M-V's solvation energy added: Hartree–Fock in quadruple zeta, MP2's correlation extrapolated from triple and quadruple zeta (both by PySCF), and Psi4's DLPNO-CCSD(T) less its local MP2 in triple zeta, with its normal cut-offs, but for a tight one on pairs and looser ones on triples. The bases are jun-cc-pV(n+d)Z for H, B to F and Al to Cl, cc-pwCVnZ for the d block, and aug-cc-pwCVnZ less its highest diffuse shell for the heavier p block, with core potentials from Cu on. The d block's outer cores and the heavier p block's d shells are correlated, and other cores are frozen. On 14 small reactions of ours, the local approximation was 0.014 eV (0.6% of their mean size) from canonical CCSD(T) on average, and at most 0.04 eV (3%), and bound every complex a little too weakly.", "water": "With outer waters, a water molecule's chemical potential is the step from (H₂O)₁₂ to (H₂O)₁₃, by the means of about 16 searches of each. Without them, it's that of one molecule in the continuum, at 55.34 mol/L.", "electrons": "The electron is at the standard hydrogen electrode, with H₂ gas at 1 bar calculated in the same method.", "properties": "Charges, spins and Wiberg's bond orders are of ωB97M-V's orbitals in SMD, in intrinsic atomic orbitals that are built on the free atoms' Hartree–Fock orbitals. The frontier levels are that calculation's too, where the lowest empty one is often a diffuse state, and the dipole is about the centre of mass.", "tests": "Of 464 species that were searched again with twice the starts, 13 came out over 14 kJ/mol lower with outer waters, which is 2.5 powers of ten in a constant, and 13 as much higher. The largest fall was 25 kJ/mol. Of 925 searches of outer waters on ions that had several, 1 ended over 25 kJ/mol above their middle one, or the lower of two. Such a stray is left out, but wouldn't be noticed in a complex with a ligand, which nearly always has only one. In 189 reactions with no outer waters, ωB97M-V/def2-QZVPPD was 2.9 kJ/mol from the main method on average (4.2% of their free energies' mean size). In 189 reactions with no outer waters, ωB97M-V by Psi4 was 0.9 kJ/mol from the main method on average (1.3% of their free energies' mean size).", "runs": "The runs below include those on rival forms, whose warnings needn't apply to the forms that are used."}, "results": [{"model": "with 12 outer waters", "equation": "[GeF(OH)₅]²⁻ + 2 H⁺ + 2 e⁻ ⇌ [GeOF(OH)]²⁻ + 3 H₂O", "known_error": "Against 76 potentials that were measured, or follow from measured constants, ωB97M-V's values with 12 outer waters were 0.20 V off on average (34% of their mean size), with a mean error of +0.12. The other methods' average misses were: PBE0-D3(BJ) 0.19, r²SCAN-D4 0.31, CCSD(T) 0.08 (on 12). Between like-charged cases that differ only in the ion or the ligand, the 104 changes were off by 35% of their measured mean size, and 96% of the 83 of 0.2 V or more had the right sign. Within one oxidation state, the 46 changes were off by 14% of their measured mean size, and 100% of the 35 of 0.2 V or more had the right sign. The check of ωB97M-V, whose marks were 0.3 V, 50% and 85%, was passed. For the 2 with this case's charges, the mean error was −0.12. Too few have this ion or this ligand to give an error for those.", "scatter": "Independent searches of one solute's outer waters scatter by about 6 kJ/mol, which here is a standard deviation of about 0.04 in the value.", "standard potential against the hydrogen electrode, in V": {"ωB97M-V": -0.42, "PBE0-D3(BJ)": -0.25, "r²SCAN-D4": -0.46, "CCSD(T)": -0.22}, "agreement": "The 4 methods agree in sign, and span 0.24, or 57% of ωB97M-V's value. They share the structures and the model of the water, whose errors aren't in that spread."}, {"model": "with no outer waters", "equation": "[GeF(OH)₅]²⁻ + 2 H⁺ + 2 e⁻ ⇌ [GeOF(OH)]²⁻ + 3 H₂O", "known_error": "Against 76 potentials that were measured, or follow from measured constants, ωB97M-V's values with no outer waters were 0.47 V off on average (83% of their mean size), with a mean error of +0.43. The other methods' average misses were: PBE0-D3(BJ) 0.36, r²SCAN-D4 0.27, LC-ωPBE-D3(BJ) 0.44, CCSD(T) 0.29 (on 12). Between like-charged cases that differ only in the ion or the ligand, the 104 changes were off by 29% of their measured mean size, and 99% of the 83 of 0.2 V or more had the right sign. Within one oxidation state, the 46 changes were off by 18% of their measured mean size, and 100% of the 35 of 0.2 V or more had the right sign. The check of ωB97M-V, whose marks were 0.3 V, 50% and 85%, was missed. For the 2 with this case's charges, the mean error was −0.19. Too few have this ion or this ligand to give an error for those.", "standard potential against the hydrogen electrode, in V": {"ωB97M-V": -0.42, "PBE0-D3(BJ)": -0.36, "r²SCAN-D4": -0.53, "LC-ωPBE-D3(BJ)": -0.46, "CCSD(T)": -0.23}, "agreement": "The 5 methods agree in sign, and span 0.30, or 71% of ωB97M-V's value. They share the structures and the model of the water, whose errors aren't in that spread.", "in_another_continuum": {"ωB97M-V in C-PCM": -0.49}}], "change_per_unit_of_pH_V": -0.059, "free_energy's_parts_kJ_per_mol, with H₂ as the reductant": {"ωB97M-V energy in a vacuum": 259.8, "ωB97M-V SMD solvation": -134.3, "B3LYP-D4 nuclear motion, with spin and symmetry": -44.5, "total with no outer waters": 81.0, "ωB97M-V change to the model with outer waters": -0.5, "total with 12 outer waters": 80.4}, "species": [{"species": "[GeF(OH)₅]²⁻", "spin": "singlet", "coordination_number": 6, "shape": "octahedral", "opposite_each_other": ["F and OH", "OH and OH", "OH and OH"], "bonds_to_the_centre": [{"donor": "F", "B3LYP-D4_lengths_Å": [1.899], "ωB97M-V_bond_orders": [0.44]}, {"donor": "OH", "B3LYP-D4_lengths_Å": [1.898, 1.907, 1.917, 1.919, 1.92], "ωB97M-V_bond_orders": [0.57, 0.56, 0.55, 0.54, 0.55]}], "ωB97M-V_charges_e": {"Ge": 1.68, "F": -0.69, "OH, on average": -0.6}, "most_positive_proton": {"on": "O", "ωB97M-V_charge_e": 0.373, "B3LYP-D4_bond_length_Å": 0.968}, "ωB97M-V_levels_eV": {"highest filled": -9.921, "lowest empty": 0.846}, "ωB97M-V_dipole_D": 5.95, "ωB97M-V_SMD_solvation_energy_kJ_per_mol": -949.1, "CCSD_T1_diagnostic": 0.015, "B3LYP-D4_zero_point_energy_kJ_per_mol": 177.9, "symmetry_number": 4, "searched": {"relaxations by the learned potential": 264, "constitutions ranked by DFT": 6, "forms that DFT began to relax": 6}, "B3LYP-D4_harmonic_wavenumbers_cm⁻¹": "160 183 194 203 222 247 260 278 280 298 309 312 318 346 393 409 478 508 516 552 828 842 847 864 865 3803 3806 3807 3808 3812", "B3LYP-D4_atoms_Å": "Ge 0.000 0.000 0.000; F 1.210 -1.084 0.984; O -1.332 -1.370 0.160; O 0.704 -0.845 -1.574; O 1.320 1.371 -0.112; O -0.574 0.713 1.662; O -1.201 1.100 -1.015; H -1.176 -1.994 -0.563; H 0.237 -0.458 -2.328; H 1.844 1.194 -0.906; H -1.198 1.426 1.467; H -2.036 0.616 -1.079", "its_clusters_with_outer_waters": [{"hydrogen_bonds_given_to_the_outer_waters": 4, "hydrogen_bonds_taken_from_them": 9, "ωB97M-V_charge_on_them_e": -0.67, "B3LYP-D4_bonds_to_the_centre_Å": {"F": [1.903], "OH": [1.889, 1.902, 1.908, 1.909, 1.919]}, "ωB97M-V_chemical_potential_less_that_with_no_outer_waters_kJ_per_mol": -32.8}], "the_first_cluster's_B3LYP-D4_atoms_Å": "Ge 0.000 0.000 0.000; F 1.738 -0.389 0.672; O -0.435 -1.829 0.322; O 0.785 -0.413 -1.702; O 0.529 1.816 -0.257; O -0.633 0.370 1.741; O -1.682 0.339 -0.821; H 0.042 -2.408 -0.298; H 0.174 -0.129 -2.398; H 0.036 2.389 0.361; H -0.958 1.286 1.786; H -2.339 -0.290 -0.478; O -2.553 2.847 -1.083; H -1.843 3.177 -1.671; H -2.300 1.885 -0.977; O 3.237 0.012 2.824; H 2.710 -0.171 2.012; H 3.624 0.900 2.645; O 0.668 -0.296 3.974; H 0.188 0.019 3.157; H 1.613 -0.156 3.748; O -1.437 3.183 1.396; H -1.917 3.216 0.529; H -1.267 4.103 1.644; O -3.113 -2.154 0.400; H -2.125 -2.123 0.317; H -3.244 -2.201 1.371; O 3.117 2.481 -0.470; H 2.151 2.282 -0.328; H 3.387 1.747 -1.067; O 4.210 2.507 2.014; H 3.860 2.490 1.083; H 5.174 2.535 1.921; O 3.361 0.244 -2.142; H 3.440 0.462 -3.083; H 2.399 0.013 -2.012; O -0.091 3.063 -2.549; H 0.468 3.853 -2.583; H 0.198 2.578 -1.726; O -3.010 -2.329 3.243; H -3.389 -3.140 3.612; H -2.035 -2.505 3.184; O -0.319 -2.709 2.885; H 0.103 -1.966 3.371; H -0.308 -2.407 1.937; O 1.217 -3.054 -1.856; H 1.090 -2.068 -1.912; H 0.623 -3.420 -2.527"}, {"species": "[GeOF(OH)]²⁻", "spin": "singlet", "coordination_number": 3, "shape": "trigonal pyramidal", "bonds_to_the_centre": [{"donor": "F", "B3LYP-D4_lengths_Å": [1.992], "ωB97M-V_bond_orders": [0.43]}, {"donor": "O", "B3LYP-D4_lengths_Å": [1.773], "ωB97M-V_bond_orders": [1.07]}, {"donor": "OH", "B3LYP-D4_lengths_Å": [1.97], "ωB97M-V_bond_orders": [0.59]}], "ωB97M-V_charges_e": {"Ge": 0.65, "F": -0.73, "O": -1.3, "OH": -0.63}, "most_positive_proton": {"on": "O", "ωB97M-V_charge_e": 0.363, "B3LYP-D4_bond_length_Å": 0.97}, "ωB97M-V_levels_eV": {"highest filled": -7.3, "lowest empty": 1.57}, "ωB97M-V_dipole_D": 7.88, "ωB97M-V_SMD_solvation_energy_kJ_per_mol": -991.0, "CCSD_T1_diagnostic": 0.0222, "B3LYP-D4_zero_point_energy_kJ_per_mol": 41.0, "symmetry_number": 0.5, "searched": {"relaxations by the learned potential": 132, "constitutions ranked by DFT": 2, "forms that DFT began to relax": 6}, "B3LYP-D4_harmonic_wavenumbers_cm⁻¹": "193 216 249 273 320 395 674 761 3780", "B3LYP-D4_atoms_Å": "Ge 0.000 0.000 0.000; F -1.985 0.143 0.083; O 0.129 -1.752 0.237; O -0.017 -0.025 -1.970; H 0.030 0.889 -2.292", "its_clusters_with_outer_waters": [{"hydrogen_bonds_given_to_the_outer_waters": 0, "hydrogen_bonds_taken_from_them": 6, "ωB97M-V_charge_on_them_e": -0.74, "B3LYP-D4_bonds_to_the_centre_Å": {"F": [1.969], "O": [1.788], "OH": [1.957]}, "ωB97M-V_chemical_potential_less_that_with_no_outer_waters_kJ_per_mol": -60.5}], "the_first_cluster's_B3LYP-D4_atoms_Å": "Ge 0.000 0.000 0.000; F -1.895 -0.338 -0.413; O 0.499 -1.716 0.054; O 0.418 0.287 -1.891; H 0.316 1.227 -2.110; O 2.942 -2.485 -0.490; H 2.767 -3.321 -0.972; H 2.014 -2.166 -0.227; O 0.013 -3.104 2.253; H 0.181 -2.563 1.420; H -0.315 -3.969 1.933; O -2.470 -4.411 -0.673; H -2.873 -3.648 -0.197; H -1.704 -4.010 -1.162; O 2.031 -4.706 -2.033; H 1.918 -5.526 -1.531; H 1.145 -4.253 -1.988; O -3.419 -2.185 0.696; H -4.332 -1.945 0.481; H -2.864 -1.470 0.292; O -0.404 -1.409 -3.857; H -0.154 -0.740 -3.167; H 0.448 -1.618 -4.298; O 2.896 -0.630 -2.489; H 2.004 -0.239 -2.279; H 3.017 -1.319 -1.783; O 0.203 2.804 2.057; H 0.160 1.998 1.495; H -0.083 2.496 2.931; O -0.272 -3.308 -1.810; H 0.017 -2.653 -1.066; H -0.393 -2.730 -2.598; O 2.211 -1.971 -4.765; H 2.546 -1.481 -3.969; H 2.508 -1.449 -5.525; O -0.969 -5.608 1.256; H -1.572 -5.227 0.563; H -1.559 -6.037 1.893; O 4.796 1.332 -2.288; H 4.120 0.613 -2.370; H 5.429 1.155 -3.000"}], "run_times": ["a search by a learned potential (OrbMol-v2, with a cheap continuum), with single points by B3LYP-D4 in C-PCM water in PySCF, 2 runs (3 to 12 atoms): 18 to 82 s each on 8 vCPUs (AMD EPYC).", "relaxation of the likeliest forms by B3LYP-D4 in C-PCM water, in PySCF (12 atoms): 178 s on 8 vCPUs (AMD EPYC).", "a search by a learned potential (OrbMol-v2, with a cheap continuum), with single points and forces by B3LYP-D4 in C-PCM water in PySCF, 2 runs (8 to 12 atoms): 38 to 72 s each on 8 vCPUs (AMD EPYC, Intel Xeon).", "relaxation of the likeliest forms by B3LYP-D4 in C-PCM water, in PySCF, 2 runs (3 to 8 atoms): 17 to 138 s each on 4 vCPUs (AMD EPYC).", "vibrations by B3LYP-D4 in C-PCM water, in PySCF, 4 runs (2 to 12 atoms): 5 to 261 s each on 4 vCPUs (AMD EPYC).", "def2-TZVPD single points in PySCF, in four functionals in SMD water, and in ωB97M-V also in C-PCM and a vacuum, 7 runs (2 to 12 atoms): 5 to 175 s each on 4 vCPUs (AMD EPYC).", "a search of outer waters by a learned potential (OrbMol-v2, with a cheap continuum), 2 runs (41 to 48 atoms): 681 to 873 s each on 32 vCPUs (AMD EPYC).", "relaxation with outer waters by B3LYP-D4 in C-PCM water, in PySCF, 2 runs (41 to 48 atoms): 523 to 660 s each on 16 vCPUs (AMD EPYC).", "vibrations with outer waters by B3LYP-D4 in C-PCM water, in PySCF, 3 runs (41 to 48 atoms): 1,002 to 1,378 s each on 32 vCPUs (AMD EPYC, Intel Xeon).", "def2-TZVPD single points in PySCF, in three functionals in SMD water, 2 runs (41 to 48 atoms): 525 to 1,014 s each on 16 vCPUs (AMD EPYC, Intel Xeon).", "a search for forms with more bound waters by a learned potential (OrbMol-v2, with a cheap continuum), with single points by B3LYP-D4 in C-PCM water in PySCF (8 atoms): 23 s on 8 vCPUs (Intel Xeon).", "relaxation by B3LYP-D4 in C-PCM water, in PySCF (2 atoms): 17 s on 4 vCPUs (AMD EPYC)."]}